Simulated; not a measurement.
{"formula": "Y2RhIr4B4", "space_group": "Fmmm", "property": "relaxed structure and formation energy", "method": {"name": "r²SCAN", "program": "our DFT code", "known_error": "On alloys and other crystals with few anions or none in our tests, it missed measured formation enthalpies by 0.05 eV per atom and volumes by 1.5% on average. Its competing phases and elements may have used any of our builds. Put on one zero, their energies agreed within 0.13 meV per atom in nine of ten, but about one magnetic run in fifty ended in another state."}, "notes": ["A learned potential took the relaxation's first steps, and DFT finished it. No distortion of lower symmetry was looked for, except any that an order of spins or orbitals brings, so the crystal may be unstable against one.", "The values with spin–orbit coupling rest on a further run, with no atom moved. All the others leave it out. In our tests on six compounds, our DFT code and VASP differed by 0.01 eV per atom on average in the coupling's effect on the formation energy.", "The hull is built from a list of measured and predicted phases of these elements, in the same method. Most of those were relaxed by a learned potential and then loosely by DFT, which in a few left the potential's cell as it was.", "In our tests the cohesive energies of 22 transition metals missed by 0.4 eV per atom on average, and a compound carries its elements' errors in proportion.", "The states at the Fermi level are averaged over about 0.1 eV.", "A label such as Ir1 counts that element's sites, in the structure's order.", "The formation energy is relative to hcp Y (ferromagnetic in r²SCAN, unlike the real metal; the moments lower that metal by about 40 meV per Y atom), fcc Rh, fcc Ir and α-rhombohedral B.", "Our list of phases has no other structure of this formula, so none was compared."], "values": {"formation_energy_eV_per_atom": -0.816, "energy_above_hull_meV_per_atom": 20, "cohesive_energy_eV_per_atom": 6.9, "band_gap_eV": 0.0, "states_at_fermi_level_per_eV_per_atom": 0.3, "unenhanced_sommerfeld_coefficient_mJ_per_K2_per_mol_of_atoms": 0.71, "density_g_per_cm3": 12.04, "volume_Å3_per_atom": 13.7, "magnetic_order": "none", "formation_energy_with_spin_orbit_eV_per_atom": -0.803, "band_gap_with_spin_orbit_eV": 0.0, "states_at_fermi_level_with_spin_orbit_per_eV_per_atom": 0.31, "dimensions_of_bonding": 3, "is_polar": false, "nearest_neighbours_Å": {"Ir–B": 2.12, "Rh–B": 2.14, "Y–B": 2.99}, "neighbours": {"Y": "6 B (2 at 2.99 and 4 at 3.13 Å), 8 Ir (4 at 3.05 and 4 at 3.21 Å), 2 Rh at 3.17 Å and 1 Y at 3.19 Å [2 more B at 3.33 Å]", "Rh": "4 B at 2.14 Å, 4 Ir at 2.78 Å and 4 Y at 3.17 Å", "Ir1": "4 B at 2.23 Å, 4 Ir (2 at 2.74 and 2 at 2.84 Å), 2 Rh at 2.78 Å and 4 Y at 3.21 Å", "Ir2": "4 B at 2.12 Å, 4 Ir (2 at 2.74 and 2 at 2.84 Å) and 4 Y at 3.05 Å", "B": "4 Ir (2 at 2.12 and 2 at 2.23 Å), 1 Rh at 2.14 Å and 3 Y (1 at 2.99 and 2 at 3.13 Å)"}, "lowest_mixture_of_other_formulas": [{"formula": "Y2Ir5B4", "space_group": "Fmmm", "share_of_atoms": 0.5, "formation_energy_eV_per_atom": -0.825, "structure_is_from": "OQMD"}, {"formula": "Y2Rh2Ir3B4", "space_group": "Fmmm", "share_of_atoms": 0.5, "formation_energy_eV_per_atom": -0.846, "structure_is_from": "OQMD"}], "energy_above_that_mixture_meV_per_atom": 20}, "structure": {"cell": {"a": 5.483, "b": 9.688, "c": 11.351}, "sites": [["Y", "8i", 0, 0, 0.3595], ["Rh", "4a", 0, 0, 0], ["Ir", "8e", 0.25, 0.25, 0], ["Ir", "8f", 0.25, 0.25, 0.25], ["B", "16m", 0, 0.1563, 0.1327]], "relaxed_in": "r²SCAN", "before_relaxation": {"source": "a calculated one from the Open Quantum Materials Database", "space_group": "Fmmm", "cell": {"a": 5.507, "b": 9.758, "c": 11.395}, "sites": [["Y", "8i", 0, 0, 0.3586], ["Rh", "4a", 0, 0, 0], ["Ir", "8e", 0.25, 0.25, 0], ["Ir", "8f", 0.25, 0.25, 0.25], ["B", "16m", 0, 0.1556, 0.133]]}}, "notes_on_the_results": {"notes": ["No lower state came from starting with parallel spins."]}, "run_times": {"relaxation_and_ground_state": ["The learned potential PET-MAD, first guess at the structure, which DFT may not use (11 atoms): 13 s on 4 vCPUs (AMD EPYC).", "Our DFT code, r²SCAN single point, 4 runs (11 atoms): from 9 s (60 k-points, spin-polarised) to 18 s (240 k-points, spin-polarised, light settings) on 4 vCPUs (AMD EPYC), summing to 50 s.", "Our DFT code, r²SCAN single point (11 atoms, 9×9×9 k-mesh): 7 s on 16 vCPUs (AMD EPYC).", "Our DFT code, r²SCAN relaxation (11 atoms, 256 k-points, 6 steps): 9 s on 16 vCPUs (AMD EPYC).", "Our DFT code, r²SCAN single point with band energies (11 atoms, 7×7×7 k-mesh, bands at 258 k-points): 10 s on 16 vCPUs (AMD EPYC).", "Our DFT code, r²SCAN single point with density of states (11 atoms, 162 k-points, 1,296-point k-mesh for the density of states): 11 s on 16 vCPUs (AMD EPYC).", "Our DFT code, r²SCAN+SOC single point with density of states (11 atoms, 162 k-points, 1,296-point k-mesh for the density of states): 32 s on 16 vCPUs (AMD EPYC).", "Together these used 23 vCPU-minutes."]}}